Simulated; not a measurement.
{"formula": "Pd2HfSn", "space_group": "Fm-3m", "property": "relaxed structure and formation energy", "method": {"name": "r²SCAN", "program": "dft", "known_error": "On alloys and other crystals with few anions or none in our tests, it missed measured formation enthalpies by 0.05 eV per atom and volumes by 1.5% on average. Its competing phases and elements may have used one too. Put on one zero, their energies agreed within 0.13 meV per atom in nine of ten, but about one magnetic run in fifty ended in another state."}, "notes": ["A learned potential took the relaxation's first steps, and DFT finished it. No distortion of lower symmetry was looked for, except any that an order of spins or orbitals brings, so the crystal may be unstable against one.", "The values with spin–orbit coupling rest on a further run, with no atom moved. All the others leave it out.", "The hull is built from a list of measured and predicted phases of these elements, in the same method. Most of those were relaxed by a learned potential and then loosely by DFT, which in a few left the potential's cell as it was.", "In our tests the cohesive energies of 22 transition metals missed by 0.4 eV per atom on average, and a compound carries its elements' errors in proportion.", "The states at the Fermi level are averaged over about 0.1 eV.", "Our list of phases has no other structure of this formula, so none was compared.", "r²SCAN puts grey tin, the reference for Sn, about 0.1 eV per atom too far below white tin, the metal (against the real difference in Mehl et al., arXiv:2010.07168). So a metal's formation energy can be about 0.1 eV too high for each Sn atom, as our fit to measured intermetallics also finds, with a wide scatter. That changes its energy above the hull only where elemental Sn is a competing phase."], "caution": "Some of these results are doubtful; see the notes after them.", "values": {"formation_energy_eV_per_atom": -0.706, "energy_above_hull_meV_per_atom": 59, "cohesive_energy_eV_per_atom": 5.16, "band_gap_eV": 0.0, "states_at_fermi_level_per_eV_per_atom": 0.38, "unenhanced_sommerfeld_coefficient_mJ_per_K2_per_mol_of_atoms": 0.89, "density_g_per_cm3": 12.0, "volume_Å3_per_atom": 17.64, "magnetic_order": "none", "formation_energy_with_spin_orbit_eV_per_atom": -0.7, "band_gap_with_spin_orbit_eV": 0.0, "states_at_fermi_level_with_spin_orbit_per_eV_per_atom": 0.38, "dimensions_of_bonding": 3, "is_polar": false, "nearest_neighbours_Å": {"Pd–Hf": 2.84, "Pd–Sn": 2.84}, "neighbours": {"Pd": "4 Sn at 2.84 Å, 4 Hf at 2.84 Å and 6 Pd at 3.28 Å", "Hf": "8 Pd at 2.84 Å and 6 Sn at 3.28 Å", "Sn": "8 Pd at 2.84 Å and 6 Hf at 3.28 Å"}, "lowest_mixture_of_other_formulas": [{"formula": "HfPdSn", "space_group": "F-43m", "share_of_atoms": 0.5, "formation_energy_eV_per_atom": -0.774, "structure_is_from": "the Materials Project"}, {"formula": "HfPd3", "space_group": "P6_3/mmc", "share_of_atoms": 0.333, "formation_energy_eV_per_atom": -0.881, "structure_is_from": "the Materials Project"}, {"formula": "PdSn", "space_group": "Pnma", "share_of_atoms": 0.167, "formation_energy_eV_per_atom": -0.503, "structure_is_from": "the Materials Project"}], "energy_above_that_mixture_meV_per_atom": 59}, "structure": {"cell": {"a": 6.56}, "sites": [["Pd", "8c", 0.25, 0.25, 0.25], ["Hf", "4a", 0, 0, 0], ["Sn", "4b", 0.5, 0.5, 0.5]], "relaxed_in": "r²SCAN", "before_relaxation": {"source": "a calculated one from the Materials Cloud three-dimensional crystals database, as copied in the data set Massive Atomic Diversity", "space_group": "Fm-3m", "cell": {"a": 6.517}, "sites": [["Pd", "8c", 0.25, 0.25, 0.25], ["Hf", "4a", 0, 0, 0], ["Sn", "4b", 0.5, 0.5, 0.5]]}}, "notes_on_the_results": {"notes": ["In a separate calculation of its elastic constants at 0 K, a strain lowered the structure's energy, so it came out mechanically unstable. These values are for it undistorted.", "The formation energy is relative to fcc Pd (ferromagnetic in r²SCAN, unlike the real metal; the moments lower it by about 10 meV per atom), hcp Hf and grey Sn.", "The relaxed crystal is itself among the listed phases, one built by analogy.", "No lower state came from starting with parallel or opposed spins."]}, "run_times": {"relaxation_and_ground_state": ["r²SCAN single point, 8 runs: from 5 s (4 atoms, 432 k-points, light settings) to 19 s (8 atoms, 216 k-points, spin-polarised, light settings) on 4 vCPUs (AMD EPYC), summing to 74 s.", "r²SCAN relaxation, 2 runs (4 atoms, 4 steps): 6 s (8×8×8 k-mesh) and 16 s (14×14×14 k-mesh) on 4 vCPUs (AMD EPYC).", "r²SCAN single point with band energies (4 atoms, 9×9×9 k-mesh, bands at 108 k-points): 8 s on 4 vCPUs (AMD EPYC).", "r²SCAN single point with density of states (4 atoms, 2,000 k-points): 13 s on 4 vCPUs (AMD EPYC).", "r²SCAN+SOC single point with density of states (4 atoms, 2,000 k-points): 9 s on 16 vCPUs (AMD EPYC).", "Together these used 10 vCPU-minutes."]}}